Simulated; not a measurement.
{"material": "amorphous SiO₂/largely crystalline HfO₂ with an oxide layer of 50% Mg and 50% Sc", "family": "dipole layers between amorphous silica and largely crystalline hafnia", "design": {"dopant": "Sc", "codopant": "Mg", "share": 50}, "added_cations_1e14_per_cm2": {"Mg": 3.63, "Sc": 3.63}, "method": "Learned potentials made this structure. NEP89 quenched the two films, and PET-MAD relaxed them, and then, with every mass set to 25 u, melted the middle of the stack at 5000 K, held it at 3200 K for 4.5 ps, cooled it to 1400 K in 9 ps and then to 100 K, and relaxed it. r²SCAN at 500 eV (PAW, Γ point, dipole correction) then relaxed it for up to 12 steps, towards 0.12 eV/Å. Atoms tagged 0 stayed where the potentials put them, and those tagged 2 moved as one body. The undoped stacks' and crystalline oxides' values were calculated beforehand in the DFT code, with the same PAW files. A threshold shift is the vacuum step of a blank, which is the same stack with a layer of HfO₂, less this stack's.", "check_against_measurements": "This method missed its check: for six elements, differences between mean shifts were 0.32 V off, where 0.25 was allowed and predicting no change gives 0.44. That supports a large change's direction, and not its size. The other quantities are unchecked. Measured with Sc alone, in other stacks: −0.05 V for a whole film of its oxide, with fixed charge taken out (Adachi et al., ECS Transactions 11(4), 157, 2007).", "limits": "There is no silicon channel, gate metal or fixed charge, and the layer was put at the interface by hand. The potentials have no explicit long-range electrostatics. PET-MAD's energies favour large dipoles more than r²SCAN's do, so it probably exaggerates differences between layers. The slab's free faces can set its gap. The melt's height is fixed by an assumed volume for each oxide, which the added thickness mostly repeats.", "note": "This is one small glass. Its step scatters from glass to glass by 0.6 to 1.2 V, depending on the layer, so only the mean of many is a prediction. A state's shares are as the DFT code divides it among the atoms, and another division would give other shares.", "zero_of_the_shifts": "The blank only adds HfO₂ to HfO₂, which should shift nothing, yet its vacuum step lies 0.26 ± 0.05 V from that of the stack with no layer, for an unknown cause. So the zero of these shifts is unsure by about that much, and those from the blank were mostly more negative than the measured ones.", "threshold_shift_of_all_cells_V": {"mean": -0.277, "standard_error": 0.072, "cells": 128, "mean_from_the_stack_with_no_layer": -0.012}, "r2SCAN": {"vacuum_step_hafnia_less_silica_eV": -1.785, "slab_gap_eV": 3.276, "highest_filled_state_shares": {"Si": 0.03, "O": 0.95, "Hf": 0.0, "Mg": 0.01, "Sc": 0.01}, "lowest_empty_state_shares": {"Si": 0.0, "O": 0.4, "Hf": 0.52, "Mg": 0.01, "Sc": 0.07}, "threshold_shift_V": 0.381, "largest_force_left_eV_per_angstrom": 0.069, "dopants": {"Mg": {"effective_coordination_number": 4.26, "oxygen_bond_angstrom": 2.02, "share_of_its_oxygens_on_Si": 0.53, "share_of_its_oxygens_on_Hf": 0.47}, "Sc": {"effective_coordination_number": 4.43, "oxygen_bond_angstrom": 2.059, "share_of_its_oxygens_on_Si": 0.38, "share_of_its_oxygens_on_Hf": 0.69}}, "Si_O_Si_bridges": 42, "oxygens_on_one_Si": 12, "O_O_bonds": 0}, "structure_from_the_learned_potentials": {"cell_angstrom": [10.5, 10.5, 28.0], "elements": "Si O Si O O Si Si O Si O O O O Si O Si O O O O Si O Si O O Si Si Si O O O O Si O O Si O O O Si O O O Si O Si O O O O O O O Si Si O O O O O O O Si Si Si O Si O O Si O O O Hf O O O Hf Hf O Hf O O O O O O O O O O Hf O O O Hf O O O Hf O O O O O Hf O O O Hf O Hf O Hf Hf O Hf O O O O O Hf Hf O Hf Hf O O O Hf O Hf Hf O O Hf O O O Hf O Hf Hf O Mg O Sc Mg O O Sc Mg O Mg O O O O O Sc Sc", "tags": "000011000110111111111010000111101010110101001101010011001110000000001100122111212212122122211111112122112221221221221211122211112212211221222111111111111111111111", "positions_angstrom": [[4.75, 7.036, 8.472], [2.42, 5.132, 5.727], [0.911, 1.338, 5.992], [9.968, 1.146, 5.222], [6.717, 3.162, 14.62], [7.468, 5.772, 9.16], [4.015, 5.354, 6.104], [6.361, 6.863, 8.682], [9.177, 10.267, 5.656], [10.096, 8.297, 9.342], [3.436, 9.777, 11.206], [8.077, 5.046, 7.825], [1.242, 3.313, 12.193], [4.19, 0.653, 10.866], [6.96, 4.46, 9.986], [9.667, 9.53, 10.301], [2.741, 4.324, 10.256], [8.084, 9.178, 10.543], [3.394, 1.966, 11.43], [2.05, 8.623, 9.534], [1.556, 4.683, 9.207], [4.184, 5.686, 7.713], [3.096, 8.28, 10.722], [8.884, 2.545, 7.937], [4.571, 6.675, 5.316], [6.017, 2.934, 6.079], [1.333, 4.062, 6.32], [6.976, 1.149, 11.316], [2.886, 7.394, 12.099], [6.668, 5.093, 12.553], [4.503, 0.843, 9.274], [9.097, 10.41, 7.296], [0.034, 4.302, 11.586], [2.568, 8.235, 5.335], [0.182, 4.248, 9.964], [8.727, 3.839, 6.964], [10.453, 9.515, 11.704], [7.015, 1.196, 9.656], [7.56, 3.459, 5.875], [7.628, 7.797, 11.302], [10.188, 4.301, 6.327], [6.633, 2.719, 11.77], [1.618, 2.688, 5.486], [0.97, 7.788, 8.688], [1.373, 6.24, 8.85], [7.555, 2.433, 15.722], [4.386, 8.223, 7.412], [8.991, 3.89, 11.861], [6.209, 0.022, 7.331], [9.809, 0.539, 9.659], [0.701, 8.116, 7.153], [10.209, 9.089, 5.135], [0.358, 5.718, 12.276], [2.821, 3.473, 11.655], [6.171, 10.5, 5.701], [0.667, 1.459, 7.591], [8.281, 6.556, 10.348], [5.558, 0.473, 11.708], [4.093, 7.261, 9.914], [5.818, 1.536, 5.24], [7.659, 10.104, 5.125], [1.819, 3.884, 7.842], [4.148, 8.184, 5.79], [5.887, 1.155, 8.441], [1.2, 8.951, 5.849], [4.926, 4.071, 5.687], [9.696, 1.158, 8.181], [5.078, 9.391, 5.2], [6.077, 7.652, 11.476], [7.423, 4.128, 11.496], [1.77, 10.483, 5.861], [5.759, 2.565, 7.65], [3.981, 7.612, 18.829], [4.247, 2.503, 22.45], [0.247, 9.507, 20.862], [6.698, 4.431, 19.22], [3.622, 6.053, 16.787], [5.06, 9.483, 18.824], [6.913, 7.753, 21.348], [8.576, 5.849, 15.442], [4.25, 6.002, 22.449], [3.104, 0.754, 22.872], [3.817, 2.726, 17.073], [5.546, 7.752, 22.82], [1.188, 7.674, 19.213], [0.249, 6.005, 20.862], [5.498, 9.506, 20.864], [3.165, 9.637, 17.799], [0.294, 4.253, 22.817], [8.023, 2.503, 21.059], [8.026, 6.004, 21.057], [2.73, 1.07, 17.666], [4.161, 4.408, 18.791], [5.849, 9.079, 16.942], [9.393, 0.522, 18.228], [5.334, 6.104, 18.83], [1.024, 6.096, 17.053], [1.368, 0.828, 19.209], [8.354, 4.253, 22.87], [0.067, 5.794, 18.848], [5.495, 2.504, 20.863], [3.106, 7.754, 22.871], [2.177, 0.858, 15.704], [8.579, 8.811, 16.026], [0.244, 2.502, 20.859], [9.499, 2.502, 22.446], [3.103, 4.254, 22.875], [6.498, 7.819, 19.307], [5.545, 4.252, 22.819], [9.502, 9.502, 22.45], [6.233, 6.147, 17.021], [9.498, 6.002, 22.447], [0.297, 0.754, 22.819], [2.543, 4.341, 17.182], [1.662, 4.254, 21.346], [2.776, 9.504, 21.06], [0.62, 2.234, 15.28], [5.498, 6.003, 20.862], [4.359, 1.036, 18.891], [0.057, 0.382, 14.374], [1.512, 4.318, 19.09], [8.356, 0.755, 22.874], [4.249, 9.504, 22.449], [6.912, 0.753, 21.348], [1.725, 3.918, 15.302], [9.772, 7.29, 16.082], [5.015, 7.438, 15.915], [7.357, 0.828, 15.807], [2.773, 2.504, 21.061], [2.776, 6.002, 21.06], [5.371, 2.826, 18.579], [5.546, 0.755, 22.821], [1.662, 0.753, 21.345], [2.403, 7.712, 17.505], [5.562, 6.861, 14.203], [8.024, 9.504, 21.066], [1.664, 7.753, 21.346], [6.75, 0.322, 18.957], [8.355, 7.751, 22.874], [0.296, 7.755, 22.818], [6.912, 4.253, 21.346], [9.412, 4.074, 18.507], [7.707, 10.13, 17.254], [10.252, 2.256, 18.797], [1.046, 2.474, 17.292], [0.3, 9.581, 18.835], [6.954, 3.016, 17.176], [9.236, 9.799, 13.175], [5.517, 3.536, 13.271], [0.491, 7.792, 14.425], [9.043, 6.674, 17.934], [1.616, 6.552, 13.405], [7.485, 6.358, 13.861], [3.816, 4.336, 12.623], [4.924, 6.412, 12.313], [9.195, 2.718, 15.715], [0.723, 8.884, 16.916], [8.327, 7.847, 12.811], [3.116, 8.22, 15.529], [8.16, 0.678, 12.265], [1.453, 9.561, 15.152], [7.884, 4.98, 17.286]]}, "structure_after_r2SCAN": {"cell_angstrom": [10.5, 10.5, 28.0], "elements": "Si O Si O O Si Si O Si O O O O Si O Si O O O O Si O Si O O Si Si Si O O O O Si O O Si O O O Si O O O Si O Si O O O O O O O Si Si O O O O O O O Si Si Si O Si O O Si O O O Hf O O O Hf Hf O Hf O O O O O O O O O O Hf O O O Hf O O O Hf O O O O O Hf O O O Hf O Hf O Hf Hf O Hf O O O O O Hf Hf O Hf Hf O O O Hf O Hf Hf O O Hf O O O Hf O Hf Hf O Mg O Sc Mg O O Sc Mg O Mg O O O O O Sc Sc", "tags": "000011000110111111111010000111101010110101001101010011001110000000001100122111212212122122211111112122112221221221221211122211112212211221222111111111111111111111", "positions_angstrom": [[4.75, 7.036, 8.472], [2.42, 5.132, 5.727], [0.911, 1.338, 5.992], [9.968, 1.146, 5.222], [6.635, 3.63, 14.608], [7.452, 5.752, 9.141], [4.015, 5.354, 6.104], [6.361, 6.863, 8.682], [9.177, 10.267, 5.656], [10.111, 8.278, 9.373], [3.408, 9.789, 11.172], [8.077, 5.046, 7.825], [1.121, 3.282, 12.208], [4.129, 0.68, 10.834], [6.944, 4.412, 9.916], [9.639, 9.529, 10.294], [2.672, 4.298, 10.269], [8.05, 9.168, 10.46], [3.265, 1.939, 11.412], [2.074, 8.675, 9.44], [1.517, 4.683, 9.204], [4.184, 5.686, 7.713], [3.058, 8.31, 10.663], [8.884, 2.545, 7.937], [4.571, 6.675, 5.316], [6.017, 2.934, 6.079], [1.333, 4.062, 6.32], [6.917, 1.161, 11.31], [2.782, 7.428, 12.01], [6.502, 5.144, 12.375], [4.484, 0.86, 9.254], [9.097, 10.41, 7.296], [-0.02, 4.372, 11.601], [2.568, 8.235, 5.335], [0.131, 4.298, 9.975], [8.727, 3.839, 6.964], [10.386, 9.505, 11.712], [6.994, 1.206, 9.658], [7.56, 3.459, 5.875], [7.554, 7.81, 11.219], [10.188, 4.301, 6.327], [6.622, 2.732, 11.792], [1.618, 2.688, 5.486], [0.97, 7.788, 8.688], [1.382, 6.246, 8.856], [7.397, 2.631, 15.56], [4.386, 8.223, 7.412], [8.929, 3.976, 11.881], [6.209, 0.022, 7.331], [9.803, 0.536, 9.656], [0.701, 8.116, 7.153], [10.209, 9.089, 5.135], [0.382, 5.74, 12.323], [2.712, 3.45, 11.664], [6.171, 10.5, 5.701], [0.667, 1.459, 7.591], [8.239, 6.532, 10.341], [5.478, 0.539, 11.708], [4.044, 7.227, 9.902], [5.818, 1.536, 5.24], [7.659, 10.104, 5.125], [1.819, 3.884, 7.842], [4.148, 8.184, 5.79], [5.887, 1.155, 8.441], [1.2, 8.951, 5.849], [4.926, 4.071, 5.687], [9.696, 1.158, 8.181], [5.078, 9.391, 5.2], [5.999, 7.702, 11.371], [7.367, 4.146, 11.446], [1.77, 10.483, 5.861], [5.759, 2.565, 7.65], [3.584, 7.853, 18.664], [3.847, 2.675, 22.122], [-0.153, 9.678, 20.533], [6.306, 4.641, 18.897], [3.362, 6.248, 16.713], [4.765, 9.618, 18.478], [6.513, 7.925, 21.019], [8.353, 5.992, 15.251], [3.849, 6.174, 22.121], [2.704, 0.926, 22.544], [3.575, 2.868, 16.79], [5.146, 7.923, 22.491], [0.829, 7.854, 18.906], [-0.151, 6.177, 20.533], [5.097, 9.677, 20.535], [2.957, 9.777, 17.237], [-0.106, 4.425, 22.488], [7.623, 2.675, 20.73], [7.625, 6.175, 20.728], [2.454, 1.216, 17.356], [3.793, 4.5, 18.559], [5.573, 9.213, 16.563], [9.042, 0.722, 17.876], [4.888, 6.254, 18.5], [0.717, 6.292, 16.748], [1.032, 0.965, 18.865], [7.953, 4.425, 22.541], [-0.285, 5.978, 18.522], [5.094, 2.676, 20.535], [2.705, 7.926, 22.543], [2.007, 1.096, 15.356], [8.32, 9.049, 15.613], [-0.156, 2.674, 20.53], [9.098, 2.674, 22.118], [2.702, 4.426, 22.546], [6.111, 7.974, 18.968], [5.144, 4.424, 22.491], [9.101, 9.674, 22.122], [5.887, 6.316, 16.724], [9.098, 6.174, 22.118], [-0.103, 0.926, 22.49], [2.25, 4.479, 16.948], [1.262, 4.425, 21.017], [2.375, 9.676, 20.731], [0.456, 2.426, 14.928], [5.097, 6.174, 20.534], [4.009, 1.15, 18.627], [-0.155, 0.54, 14.228], [1.133, 4.468, 18.786], [7.955, 0.927, 22.546], [3.849, 9.675, 22.12], [6.512, 0.925, 21.02], [1.547, 4.147, 15.063], [9.487, 7.499, 15.806], [4.695, 7.572, 15.596], [7.049, 1.055, 15.418], [2.372, 2.676, 20.732], [2.376, 6.174, 20.731], [5.06, 2.946, 18.298], [5.145, 0.927, 22.492], [1.261, 0.924, 21.016], [2.086, 7.891, 17.274], [5.3, 6.892, 13.972], [7.624, 9.676, 20.737], [1.264, 7.925, 21.017], [6.414, 0.452, 18.585], [7.955, 7.922, 22.545], [-0.104, 7.926, 22.489], [6.511, 4.425, 21.017], [9.08, 4.275, 18.187], [7.381, 10.326, 16.851], [9.937, 2.452, 18.406], [0.826, 2.639, 16.974], [-0.104, 9.775, 18.518], [6.772, 3.058, 17.047], [9.104, 9.732, 13.176], [5.42, 3.617, 13.198], [0.164, 8.082, 14.179], [8.712, 6.92, 17.661], [1.513, 6.826, 13.432], [7.23, 6.387, 13.706], [3.711, 4.304, 12.606], [4.776, 6.416, 12.064], [9.036, 2.83, 15.568], [0.439, 9.099, 16.658], [8.191, 7.835, 12.743], [2.707, 8.105, 15.091], [8.076, 0.637, 12.243], [1.258, 9.769, 14.914], [7.534, 5.179, 17.013]]}, "run_times": ["melt and quench of 2 cells with the learned potential PET-MAD, 64 runs (162 atoms): 2,001 to 4,975 s each on 4 vCPUs (AMD EPYC, Intel Xeon).", "r²SCAN relaxation, 128 runs (162 atoms): 108 to 693 s each on 16 vCPUs (AMD EPYC, Intel Xeon).", "HSE06 single point, 4 runs (162 atoms): 415 to 692 s each on 16 vCPUs (AMD EPYC)."]}